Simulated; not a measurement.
{"formula": "Tl2Nb6VCl18", "space_group": "R-3", "property": "surface energy and band edges", "of": {"face": "(0 1 -1 2)", "termination": "Tl, with Cl at 0.16 Å beneath it as cut"}, "method": {"name": "r²SCAN+U (U = 1 eV on V) on a slab, with HSE06 for the band edges that are marked so", "program": "dft", "known_error": "Magnets with a gap are untested, and on ten faces of other crystals ionisation energies were on average 0.8 eV too low in r²SCAN and 0.4 eV off in HSE06, and up to 1.7 and 1.1 too low. No slab in those tests had a U."}, "notes": ["The slab was started in the crystal's magnetic order, and no other was tried at the face.", "The moments are sizes, for each element's outermost atoms, however deep those lie. Each is within a sphere whose radius is about 0.4 of its atom's shortest bond, so a change in that bond at the face changes the value by that alone.", "The cut breaks 10.9 Tl–Cl (3.48 to 3.50 Å) and 2.2 Nb–Cl (2.65 Å) bonds per nm², for the two new faces together.", "With a U, the d or f electrons at a face may have several states, and no other was sought.", "The slab is bare and stoichiometric. A learned potential (PET-OMat) chose its cut and starting positions, from which r²SCAN+U relaxed it, with its middle held. A reconstruction may have been missed.", "The remaining notes are on the crystal's structure and ground state.", "In our tests on five chlorides and bromides, the gap in r²SCAN with a U was up to 1.5 eV too narrow.", "r²SCAN+U can choose the wrong magnetic order, or give one to a crystal that really has none."], "caution": "The crystal's structure or ground state is in some doubt; see the notes after the results.", "values": {"surface_energy_J_per_m2": 0.21, "ionisation_energy_eV": 4.6, "electron_affinity_eV": 3.68, "ionisation_energy_hse06_eV": 4.7, "electron_affinity_hse06_eV": 3.42, "gap_at_face_eV": 0.92, "tensile_surface_stress_averaged_over_directions_N_per_m": 0.1, "outer_atoms_move_out_from_slab_middle_A": {"Tl": -0.28}, "moment_within_spheres_of_topmost_atoms_μB": {"V": 2.48}, "their_moment_within_spheres_in_the_crystal_μB": {"V": 2.55}}, "structure": {"cell": {"a": 9.202, "c": 25.345}, "sites": [["Tl", "6c", 0, 0, 0.278], ["Nb", "18f", 0.0439, 0.2016, 0.547], ["V", "3a", 0, 0, 0], ["Cl", "18f", 0.029, 0.2409, 0.9419], ["Cl", "18f", 0.0482, 0.2442, 0.1675], ["Cl", "18f", 0.0508, 0.2364, 0.389]], "relaxed_in": "r²SCAN+U (U = 1 eV on V)", "starting_structure": "a measured one from the Crystallography Open Database", "slab": {"atoms": 81, "thickness_A": 20.2, "surface_cell": {"a": 9.2, "b": 9.98, "gamma": 90.0}}}, "ground_state": {"method": "r²SCAN+U", "program": "dft", "energy_above_hull_meV_per_atom": 2, "magnetic_order": "ferromagnetic", "kind_of_order_is_decided_in_this_method": false}, "notes_on_the_results": {"notes": ["The values leave out spin–orbit coupling, which takes the crystal's gap from 0.92 to 0.89 eV, and can move both band edges.", "The remaining notes are on the crystal's structure and ground state.", "The magnetic order is undecided, since the lowest states are too close to rank with confidence. The spins lie 9.2 Å or more apart and hardly couple, so they would be paramagnetic at all but the lowest temperatures."]}, "run_times": {"this_property": ["The learned potential PET-OMat, first guess at the structure, which DFT may not use (27 atoms): 18 s on 4 vCPUs (AMD EPYC).", "The learned potential PET-OMat, screening and relaxations of candidate slabs, 5 runs: from 66 s (at most 96 atoms, 1 face) to 6.5 min (at most 96 atoms, 9 faces) on 16 vCPUs, summing to 17 min.", "r²SCAN+U relaxation in a fixed cell, 6 runs (spin-polarised, cell with vacuum): from 83 s (54 atoms, 9 k-points, 5 steps) to 5.5 min (135 atoms, 6 k-points, 5 steps) on 16 vCPUs (AMD EPYC), summing to 23 min.", "r²SCAN+U single point, 19 runs (spin-polarised): from 16 s (27 atoms, 4×4×4 k-mesh) to 7.8 min (81 atoms, 36 k-points, cell with vacuum) on 16 vCPUs (AMD EPYC), summing to 46 min.", "r²SCAN+U single point with band energies, 4 runs (spin-polarised): from 14 s (27 atoms, 50 k-points, bands at 1 k-point) to 8.0 min (135 atoms, 9 k-points, bands at 14 k-points, cell with vacuum) on 16 vCPUs (AMD EPYC), summing to 17 min.", "r²SCAN+U single point with band energies (27 atoms, 16 k-points, bands at 1 k-point, spin-polarised): 20 s on 4 vCPUs (AMD EPYC).", "HSE06 single point with band energies (27 atoms, 16 k-points, bands at 1 k-point, spin-polarised): 65 s on 16 vCPUs (AMD EPYC).", "PBEsol+U single point (27 atoms, 9 k-points, spin-polarised): 25 s on 4 vCPUs (AMD EPYC).", "HSE06 single point (27 atoms, 16 k-points, spin-polarised): 5.3 min on 16 vCPUs (AMD EPYC).", "HSE06 single point, 3 runs (4 k-points, spin-polarised, cell with vacuum): from 3.9 min (54 atoms) to 16 min (81 atoms) on 16 vCPUs (AMD EPYC), summing to 24 min.", "Together these used 36 vCPU-hours.", "These runs were for 5 cuts of its faces together."]}}